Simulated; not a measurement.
{"formula": "VW2Mo", "space_group": "F-43m", "property": "Bader charges", "method": {"name": "r²SCAN, with Bader's analysis of the density", "program": "our DFT code", "known_error": "In our tests on over 100 crystals, our DFT code's and VASP's mean charges of an element differed by 0.01 e in the median, and by about 0.3 e at most, in perchlorates, where our DFT code's match a calculation with all the electrons."}, "notes": ["Sites are numbered by element in the order of the structure's list, and are given only where an element's atoms differ by 0.05 e or more.", "A Bader charge is not an oxidation state: in a salt it's usually smaller, and in an alloy it also counts how the atoms share the space.", "Our own script averages the atoms' charges, and gives any maximum of the density on a bond between two like atoms of a non-metal or metalloid to those atoms.", "Electrons between the atoms, as in an electride, count as an atom's unless the density has a maximum there.", "The values leave out spin–orbit coupling."], "values": {"mean_charges_e": {"V": 0.85, "W": -0.38, "Mo": -0.09}, "charges_of_unlike_sites_e": {"W1": -0.3, "W2": -0.46}, "mean_basin_volumes_Å3": {"V": 10.2, "W": 17.3, "Mo": 15.8}}, "structure": {"cell": {"a": 6.236}, "sites": [["V", "4a", 0, 0, 0], ["W", "4b", 0.5, 0.5, 0.5], ["W", "4c", 0.25, 0.25, 0.25], ["Mo", "4d", 0.75, 0.75, 0.75]], "relaxed_in": "r²SCAN", "starting_structure": "a calculated one from the Open Quantum Materials Database"}, "ground_state": {"method": "r²SCAN", "program": "our DFT code", "energy_above_hull_meV_per_atom": 2, "magnetic_order": "none"}, "run_times": {"this_property": ["Our DFT code, r²SCAN single point with Bader charges (4 atoms, 15×15×15 k-mesh): 17 s on 4 vCPUs (AMD EPYC)."]}}